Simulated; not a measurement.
{"series": "2 H, at the vacancy that O216 leaves in a stack of amorphous Al₂O₃ on amorphous InGa₃Zn₂O₈, and in stacks made from the same glass, by the channel's share of In among In and Ga", "what_changes": "the channel's share of In among In and Ga, and with it the glass's own bonds and built-in field, as it rearranged when its cations were replaced. So a change between members is partly an accident of this small cell, and needn't have the sign of the mean over a film", "about": "These values are gathered from the members' own records, and the series may have further members that aren't given here. A pair of members is compared in the methods that have both. The methods disagree on it if two put it in opposite orders, each by more than any stated margin, and it's otherwise too close to tell if one is within that margin. Signs are counted likewise. A percentage is null where the mean size is within the margin. Agreement between methods doesn't show that they're right.", "quantities": [{"quantity": "the binding energy against the free atoms or radicals, in eV, with the Fermi level at mid-gap in the material that each member names"}, {"quantity": "the energy that passivation takes up, in eV, with atoms exchanged with their elements and the Fermi level at mid-gap in the material that each member names"}, {"quantity": "the level +4/+2 with the passivant, in eV over the valence edge of the material that each member names", "methods_and_checks": [{"for": ["25%: a vacancy of O, with amorphous InGa₃Zn₂O₈", "75%: a vacancy of O, with amorphous In₃GaZn₂O₈"], "about": "Plane-wave PAW DFT, with waves that fade out about a cutoff of 510 eV and end at 561, the one k-point (¼, ¼, ¼) and 0.01 eV of Gaussian smearing. The meta-GGA r²SCAN and the screened hybrid HSE06 each relaxed all the atoms, at a fixed lattice. The learned potential PET-MAD proposed the forms. Each defect is in its lowest held charge, and a group such as OH is whole unless a note says otherwise. A layer's band edges are calculated apart, in the same functional on a k-mesh, and lined up by the potential at its inner atoms. They are the bulk material's, and lack a thin layer's confinement, though a monolayer's are those of the lone sheet. A crystal's have r²SCAN's shift from spin–orbit coupling, which nothing else has, and a glass's lie in the tails of its bands. Against 10 measured activation energies of H₂'s reaction with dangling bonds and of the H's loss, with zero-point terms, HSE06 was 0.35 eV off on average (16% of their size). That missed our marks, but beat predicting no change between like cases. The others' mean misses were: HISS 0.36 eV (17%), r²SCAN 0.39 eV (18%). At the Si and Ge of a channel, its barriers counted from H₂ in the gas were on average 0.33 eV too low (21%), and its energies to free an H atom 0.48 eV too high (18%). Some of the measured barriers count from H₂ dissolved in the oxide, which could move that first error by 0.1 eV (6%) either way. Those are all in Si, SiGe, SiC or SiO₂, and no other material's, passivant's or step's energy was checked. r²SCAN's anharmonic X–H stretches were on average 2.6% from 12 measured ones, some of them on free surfaces. That failed our check, as it did no better between like cases than predicting no change. Against 10 measured levels of dangling bonds at Si and SiC under SiO₂, HSE06 was 0.58 eV off on average (28% of the gap). That failed our check, as it did no better between like cases than predicting no change. On Si its +1/0 levels were on average 0.31 eV too low (28%), and its 0/−1 levels 0.13 eV too high (12%). On SiC those of a C adatom over a second-layer C, which may not be the measured centre, were 2.01 eV too high (62%). Against 46 measured levels of main-group defects in bulk crystals, placed in the middle of such stacks' channels, HSE06 gave a value for 43, and was 0.13 eV off on average (7% of the gap). That missed our marks, but beat predicting no change between like cases. Against 24 measured levels of transition metals placed likewise, HSE06 was 0.18 eV off on average (13% of the gap). That passed our check. Against 9 measured levels in insulators, which are less surely assigned, HSE06 gave a value for 7, and was 0.54 eV off on average (8% of the insulator's calculated gap), mostly too low. That missed our marks, but beat predicting no change between like cases. Against 36 measured valence offsets at insulators, HSE06 was 0.73 eV off on average (36% of their size), mostly too low. That missed our marks, but beat predicting no change between like cases. HSE06's isotropic hyperfine couplings were a median of 22% from 9 measured ones. That missed our marks, but beat predicting no change between like cases."}, {"for": ["50%: a vacancy of O, with amorphous InGaZnO₄"], "about": "Plane-wave PAW DFT, with waves that fade out about a cutoff of 510 eV and end at 561, the one k-point (¼, ¼, ¼) and 0.01 eV of Gaussian smearing. The meta-GGA r²SCAN and the screened hybrid HSE06 each relaxed all the atoms, at a fixed lattice. The learned potential PET-MAD proposed the forms. Each defect is in its lowest held charge, and a group such as OH is whole unless a note says otherwise. A layer's band edges are calculated apart, in the same functional on a k-mesh, and lined up by the potential at its inner atoms. They are the bulk material's, and lack a thin layer's confinement, though a monolayer's are those of the lone sheet. A crystal's have r²SCAN's shift from spin–orbit coupling, which nothing else has, and a glass's lie in the tails of its bands. Against 10 measured activation energies of H₂'s reaction with dangling bonds and of the H's loss, with zero-point terms, HSE06 was 0.35 eV off on average (16% of their size). That missed our marks, but beat predicting no change between like cases. The others' mean misses were: HISS 0.36 eV (17%), r²SCAN 0.39 eV (18%). At the Si and Ge of a channel, its barriers counted from H₂ in the gas were on average 0.33 eV too low (21%), and its energies to free an H atom 0.48 eV too high (18%). Some of the measured barriers count from H₂ dissolved in the oxide, which could move that first error by 0.1 eV (6%) either way. Those are all in Si, SiGe, SiC or SiO₂, and no other material's, passivant's or step's energy was checked. r²SCAN's anharmonic X–H stretches were on average 2.6% from 12 measured ones, some of them on free surfaces. That failed our check, as it did no better between like cases than predicting no change. Against 10 measured levels of dangling bonds at Si and SiC under SiO₂, HSE06 was 0.58 eV off on average (28% of the gap). That failed our check, as it did no better between like cases than predicting no change. On Si its +1/0 levels were on average 0.31 eV too low (28%), and its 0/−1 levels 0.13 eV too high (12%). On SiC those of a C adatom over a second-layer C, which may not be the measured centre, were 2.01 eV too high (62%). Against 46 measured levels of main-group defects in bulk crystals, placed in the middle of such stacks' channels, HSE06 gave a value for 43, and was 0.13 eV off on average (7% of the gap). That missed our marks, but beat predicting no change between like cases. Against 24 measured levels of transition metals placed likewise, HSE06 was 0.18 eV off on average (13% of the gap). That passed our check. Against 9 measured levels in insulators, which are less surely assigned, HSE06 gave a value for 7, and was 0.54 eV off on average (8% of the insulator's calculated gap), mostly too low. That missed our marks, but beat predicting no change between like cases. Against 36 measured valence offsets at insulators, HSE06 was 0.73 eV off on average (36% of their size), mostly too low. That missed our marks, but beat predicting no change between like cases. HSE06's isotropic hyperfine couplings were a median of 22% from 9 measured ones. That missed our marks, but beat predicting no change between like cases. For amorphous Al₂O₃ on amorphous InGaZnO₄, the HSE06 barrier for holes from amorphous InGaZnO₄ into amorphous Al₂O₃, as a mean over its interfaces, is 1.21 eV (127%) under one laboratory's measurement, and has the opposite sign, so which side's band edge is the higher is probably wrong here."}], "members": [{"member": "25%: a vacancy of O, with amorphous InGa₃Zn₂O₈", "note": "In HSE06's charge +4 the passivant has left the vacancy's neighbours, and bonds only to O215 and O61. That charge's energies and levels are those of the open vacancy with the passivant beside it. Bare: In charge +2 the atoms ended in different forms in HSE06 and r²SCAN, so part of their difference is one of structure. Bare: In HSE06's charge +2 the stack has rebonded well beyond the defect, and an atom over 5 Å away has moved by over 1 Å. Its energy and levels include that rearrangement. With the passivant: In r²SCAN charge +4 lies 1.32 eV lower, by its relaxation alone, once the defect has moved to a site nearby, which isn't counted here. With the passivant: In HSE06's charge +4 the stack has rebonded well beyond the defect, and an atom over 5 Å away has moved by over 1 Å. Its energy and levels include that rearrangement. With the passivant: In HSE06 the far atoms' potential fits the model of charge +4 poorly, so its correction is less sure.", "HSE06": 2.18, "HISS": 2.76, "TASK": 0.99, "r²SCAN": 1.18}, {"member": "50%: a vacancy of O, with amorphous InGaZnO₄", "note": "In HSE06's charge +4 the passivant has left the vacancy's neighbours, and bonds only to O106 and O193. That charge's energies and levels are those of the open vacancy with the passivant beside it. Bare: In r²SCAN charge +2 lies 0.15 eV lower, by its relaxation alone, once the defect has moved to a site nearby, which isn't counted here. With the passivant: In HSE06 these atoms have left their sites in the clean stack, by up to 2.9 Å: in charge +4, Ga11. The energies and levels of such a charge include that rearrangement.", "HSE06": 2.2, "HISS": 2.72, "TASK": 1.33, "r²SCAN": 1.28}, {"member": "75%: a vacancy of O, with amorphous In₃GaZn₂O₈", "note": "In HSE06's charge +4 the passivant has left the vacancy's neighbours, and bonds only to O112 and O61. That charge's energies and levels are those of the open vacancy with the passivant beside it. In HSE06's charge +3 the passivant has left the vacancy's neighbours, and bonds only to O193 and O106. That charge's energies and levels are those of the open vacancy with the passivant beside it. With the passivant: In HSE06 these atoms have left their sites in the clean stack, by up to 2.5 Å: in charge +3, Ga11. The energies and levels of such a charge include that rearrangement. With the passivant: In charge +2 the atoms ended in different forms in HSE06 and r²SCAN, so part of their difference is one of structure.", "HSE06": 2.24, "HISS": 2.85, "TASK": 1.16, "r²SCAN": 1.29}], "agreement": {"margin": 0.05, "HISS against HSE06": {"on_each_member's_sign": {"agree": 3, "disagree": 0}, "on_each_pair's_order": {"agree": 1, "disagree": 0, "too_close_to_tell": 2}, "mean_difference": 0.57, "mean_absolute_difference_as_percent_of_the_mean_size": 25.8, "mean_absolute_difference_in_changes_between_members_as_percent_of_their_mean_size": null}, "TASK against HSE06": {"on_each_member's_sign": {"agree": 3, "disagree": 0}, "on_each_pair's_order": {"agree": 1, "disagree": 0, "too_close_to_tell": 2}, "mean_difference": -1.05, "mean_absolute_difference_as_percent_of_the_mean_size": 47.4, "mean_absolute_difference_in_changes_between_members_as_percent_of_their_mean_size": null}, "r²SCAN against HSE06": {"on_each_member's_sign": {"agree": 3, "disagree": 0}, "on_each_pair's_order": {"agree": 1, "disagree": 0, "too_close_to_tell": 2}, "mean_difference": -0.957, "mean_absolute_difference_as_percent_of_the_mean_size": 43.4, "mean_absolute_difference_in_changes_between_members_as_percent_of_their_mean_size": null}}}, {"quantity": "the level +2/0 with the passivant, in eV over the valence edge of the material that each member names", "methods_and_checks": ["Plane-wave PAW DFT, with waves that fade out about a cutoff of 510 eV and end at 561, the one k-point (¼, ¼, ¼) and 0.01 eV of Gaussian smearing. The meta-GGA r²SCAN and the screened hybrid HSE06 each relaxed all the atoms, at a fixed lattice. The learned potential PET-MAD proposed the forms. Each defect is in its lowest held charge, and a group such as OH is whole unless a note says otherwise. A layer's band edges are calculated apart, in the same functional on a k-mesh, and lined up by the potential at its inner atoms. They are the bulk material's, and lack a thin layer's confinement, though a monolayer's are those of the lone sheet. A crystal's have r²SCAN's shift from spin–orbit coupling, which nothing else has, and a glass's lie in the tails of its bands. Against 10 measured activation energies of H₂'s reaction with dangling bonds and of the H's loss, with zero-point terms, HSE06 was 0.35 eV off on average (16% of their size). That missed our marks, but beat predicting no change between like cases. The others' mean misses were: HISS 0.36 eV (17%), r²SCAN 0.39 eV (18%). At the Si and Ge of a channel, its barriers counted from H₂ in the gas were on average 0.33 eV too low (21%), and its energies to free an H atom 0.48 eV too high (18%). Some of the measured barriers count from H₂ dissolved in the oxide, which could move that first error by 0.1 eV (6%) either way. Those are all in Si, SiGe, SiC or SiO₂, and no other material's, passivant's or step's energy was checked. r²SCAN's anharmonic X–H stretches were on average 2.6% from 12 measured ones, some of them on free surfaces. That failed our check, as it did no better between like cases than predicting no change. Against 10 measured levels of dangling bonds at Si and SiC under SiO₂, HSE06 was 0.58 eV off on average (28% of the gap). That failed our check, as it did no better between like cases than predicting no change. On Si its +1/0 levels were on average 0.31 eV too low (28%), and its 0/−1 levels 0.13 eV too high (12%). On SiC those of a C adatom over a second-layer C, which may not be the measured centre, were 2.01 eV too high (62%). Against 46 measured levels of main-group defects in bulk crystals, placed in the middle of such stacks' channels, HSE06 gave a value for 43, and was 0.13 eV off on average (7% of the gap). That missed our marks, but beat predicting no change between like cases. Against 24 measured levels of transition metals placed likewise, HSE06 was 0.18 eV off on average (13% of the gap). That passed our check. Against 9 measured levels in insulators, which are less surely assigned, HSE06 gave a value for 7, and was 0.54 eV off on average (8% of the insulator's calculated gap), mostly too low. That missed our marks, but beat predicting no change between like cases. Against 36 measured valence offsets at insulators, HSE06 was 0.73 eV off on average (36% of their size), mostly too low. That missed our marks, but beat predicting no change between like cases. HSE06's isotropic hyperfine couplings were a median of 22% from 9 measured ones. That missed our marks, but beat predicting no change between like cases."], "members": [{"member": "25%: a vacancy of O, with amorphous InGa₃Zn₂O₈", "note": "In HSE06's charge +4 the passivant has left the vacancy's neighbours, and bonds only to O215 and O61. That charge's energies and levels are those of the open vacancy with the passivant beside it. Bare: In charge +2 the atoms ended in different forms in HSE06 and r²SCAN, so part of their difference is one of structure. Bare: In HSE06's charge +2 the stack has rebonded well beyond the defect, and an atom over 5 Å away has moved by over 1 Å. Its energy and levels include that rearrangement. With the passivant: In r²SCAN charge +4 lies 1.32 eV lower, by its relaxation alone, once the defect has moved to a site nearby, which isn't counted here. With the passivant: In HSE06's charge +4 the stack has rebonded well beyond the defect, and an atom over 5 Å away has moved by over 1 Å. Its energy and levels include that rearrangement. With the passivant: In HSE06 the far atoms' potential fits the model of charge +4 poorly, so its correction is less sure.", "HSE06": 3.37, "HISS": 3.97, "TASK": 2.42, "r²SCAN": 2.39}, {"member": "75%: a vacancy of O, with amorphous In₃GaZn₂O₈", "note": "In HSE06's charge +4 the passivant has left the vacancy's neighbours, and bonds only to O112 and O61. That charge's energies and levels are those of the open vacancy with the passivant beside it. In HSE06's charge +3 the passivant has left the vacancy's neighbours, and bonds only to O193 and O106. That charge's energies and levels are those of the open vacancy with the passivant beside it. With the passivant: In HSE06 these atoms have left their sites in the clean stack, by up to 2.5 Å: in charge +3, Ga11. The energies and levels of such a charge include that rearrangement. With the passivant: In charge +2 the atoms ended in different forms in HSE06 and r²SCAN, so part of their difference is one of structure.", "HSE06": 2.88, "HISS": 3.57, "TASK": 2.01, "r²SCAN": 1.9}], "agreement": {"margin": 0.05, "HISS against HSE06": {"on_each_member's_sign": {"agree": 2, "disagree": 0}, "on_each_pair's_order": {"agree": 1, "disagree": 0}, "mean_difference": 0.645, "mean_absolute_difference_as_percent_of_the_mean_size": 20.6, "mean_absolute_difference_in_changes_between_members_as_percent_of_their_mean_size": 18.4}, "TASK against HSE06": {"on_each_member's_sign": {"agree": 2, "disagree": 0}, "on_each_pair's_order": {"agree": 1, "disagree": 0}, "mean_difference": -0.91, "mean_absolute_difference_as_percent_of_the_mean_size": 29.1, "mean_absolute_difference_in_changes_between_members_as_percent_of_their_mean_size": 16.3}, "r²SCAN against HSE06": {"on_each_member's_sign": {"agree": 2, "disagree": 0}, "on_each_pair's_order": {"agree": 1, "disagree": 0}, "mean_difference": -0.98, "mean_absolute_difference_as_percent_of_the_mean_size": 31.4, "mean_absolute_difference_in_changes_between_members_as_percent_of_their_mean_size": 0.0}}}]}